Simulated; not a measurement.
{"fragment": "Al(CH3)I2", "formula": "AlCH3I2", "face": "Cu(111)", "about": "Part of a network of reactions for the thermal atomic layer deposition of Cu on itself. The slab was cut from the crystal at rev-vdW-DF2's lattice (a = 3.608 Å), and is 6.2 Å thick, with its lowest 50% of atoms held. In rev-vdW-DF2's tests of this slab with Cl, CO and an adatom, a finer k-mesh than the energies' moved an energy of adsorption by up to 0.02 eV (1.4%), a wider cell (where the site was the same) by 0.03 eV (2.2%), and more held layers by 0.04 eV (3.0%), where the percentages are of those energies' mean size.", "method": "Plane-wave PAW DFT. rev-vdW-DF2 made the structures and vibrations, from starts that learned potentials proposed, and r²SCAN+rVV10, optB88-vdW and RPBE are single points on those structures. optB88-vdW is close kin to rev-vdW-DF2, so their agreement shows little, and RPBE has no dispersion, so it binds large fragments too weakly. A star marks what is adsorbed. Each fragment is alone in its cell on a clean face, where a film that grows is crowded and rough. Energies are electronic, with no zero-point energy unless they say so. The slab is Cu64, with its lowest 32 atoms held, in a cell of 0.90 nm² by 25 Å, with a dipole correction. Its k-mesh is 2×2 shifted for structures and 4×4 shifted for energies, which are extrapolated from a Gaussian smearing of 0.2 eV. Each energy had a search for lower electronic states. rev-vdW-DF2's also tested for a magnet, and the other methods have spin only where it found one. Free molecules and solids were relaxed in rev-vdW-DF2 too, in cells and meshes of their own, and each method has one cutoff for them and the slab. Atoms count as bonded within 1.22 times the sum of their covalent radii plus 0.1 Å, and hollows of different stacking aren't told apart. Wavenumbers are with the slab held still, so by the reduced mass the stretch of a bond to one of its atoms is too low, by up to about half where that atom is much the lighter.", "search": "The learned potential PET-MAD relaxed 112 starts, which were made by docking it at random sites. It then tried 64 changes to the lowest. Another learned potential relaxed 144 more starts. DFT relaxed 4 of the proposed structures.", "known_errors": ["Against 9 binding energies of H, O and small molecules on Ru, Rh and Ir, derived from measurements, the mean absolute error was 0.33 eV (29% of the mean size) in rev-vdW-DF2, 0.49 (43%) in r²SCAN+rVV10, 0.33 (29%) in optB88-vdW and 0.29 (25%) in RPBE. In rev-vdW-DF2, all of them were too strong. RPBE's error is mostly that of NH₃ and two alkanes, which it binds too weakly or not at all. In rev-vdW-DF2, 7 differences between them of over 0.2 eV (0.61 on average) were 25% off, and 100% had the right sign. So rev-vdW-DF2 missed our pass mark (0.2 eV and 25%, with differences under 50% off and 85% right in sign). Trends between faces are barely tested. No measured case had a halogen, a precursor or a large ligand, or was on Mo or a compound.", "In all 26 whole reactions that were checked against tabulated enthalpies (of metal halides, carbonyls and RuO₄), all four methods put the way from the gaseous precursor to the film too far uphill, by a mean 1.6 to 1.9 eV a molecule (47% to 57% of the mean size). Their spread doesn't show this error, and how it's shared among the steps is unknown.", "A random 75 early fragments were searched again, about three times as hard and from another seed. In rev-vdW-DF2 that found a state over 0.1 eV lower (3% of a mean formation energy) in 6 of them, by at most 0.8 eV. The larger ones among them had had about 50 to 65 starts on PET-MAD, where later ones have 112."], "first_starts_that_became_something_else_on_PET-MAD": {"Al(CH3)I* + I*": 7, "Al(CH3)* + 2 I*": 3}, "adsorption_energy_eV": {"reaction": "Al(CH3)I2(g) → Al(CH3)I2*", "rev-vdW-DF2": -2.24, "r²SCAN+rVV10": -2.75, "optB88-vdW": -2.2, "RPBE": -0.86, "range": "1.89 eV, 94% of their mean size (0.55 eV without RPBE)", "signs": "agree"}, "formation_energy_eV": {"reaction": "Al(solid) + CH4(g) + 2 HI(g) → Al(CH3)I2* + 1.5 H2(g)", "rev-vdW-DF2": -3.53, "r²SCAN+rVV10": -4.08, "optB88-vdW": -3.71, "RPBE": -2.1, "range": "1.98 eV, 59% of their mean size (0.55 eV without RPBE)", "signs": "agree"}, "desorption": {"about": "Whole, by detailed balance with an ideal gas, assuming that every collision sticks with no barrier, on 15 sites a nm². It may react sooner. The adsorbate's atoms vibrate harmonically on a rigid slab, with imaginary modes and those under 50 cm⁻¹ raised to that, which understates the entropy of what is loosely bound.", "°C": [200, 300, 400], "rev-vdW-DF2_zero_point_change_on_adsorbing_eV": 0.0, "free_energy_of_adsorption_at_10_Pa_eV": {"rev-vdW-DF2": [-0.91, -0.65, -0.39], "r²SCAN+rVV10": [-1.43, -1.16, -0.9], "optB88-vdW": [-0.87, -0.61, -0.35], "RPBE": [0.47, 0.73, 0.99]}, "log10_rate_constant_per_s": {"rev-vdW-DF2": [-6.0, -2.1, 0.7], "r²SCAN+rVV10": [-11.5, -6.6, -3.2], "optB88-vdW": [-5.6, -1.7, 1.0], "RPBE": [8.7, 10.1, 11.0], "range": [20.2, 16.7, 14.2], "range_without_RPBE": [5.9, 4.9, 4.2]}}, "in_rev-vdW-DF2": {"bonded": "Al to 3 Cu; I to 3 Cu (×2)", "bonds_to_the_slab_Å": {"Al1–Cu(s)": [2.5, 2.53, 2.54], "I6–Cu(s)": [2.77, 2.8, 2.84], "I7–Cu(s)": [2.75, 2.9, 2.97]}, "own_bonds_Å": {"Al1–C2": 1.96, "C2–H3": 1.1, "C2–H4": 1.1, "C2–H5": 1.1, "Al1–I6": 2.99, "Al1–I7": 2.85}, "bader_charge_e": 0.24, "bader_charges_e": {"Al1": 1.71, "C2": -0.72, "H3": 0.01, "H4": 0.01, "H5": 0.01, "I6": -0.37, "I7": -0.42}, "work_function_eV": {"clean": 5.02, "with_it": 4.59}, "d_band_centre_of_the_bonded_atoms_when_clean_eV": -2.44, "largest_move_of_a_slab_atom_Å": 0.05, "wavenumbers_cm-1": "22 32 39 55 68 74 86 102 123 134 160 212 622 650 656 1163 1392 1393 2931 3011 3026", "poses_and_their_eV_above_it_on_the_structures_mesh": [["Al to 3 Cu; I to 3 Cu (×2)", 0.0], ["Al to 3 Cu; I to 3 Cu (×2)", 0.03]], "structure_Å": "Al1 0.00 0.00 2.06; C2 -0.82 -0.39 3.79; H3 -1.71 0.23 3.92; H4 -1.13 -1.45 3.82; H5 -0.13 -0.20 4.63; I6 2.57 -1.48 2.39; I7 1.36 2.47 2.46; Cu(s) -1.26 -0.68 0.01; Cu(s) 1.27 -0.70 -0.01; Cu(s) -0.01 1.51 0.02; Cu(s) 3.88 -0.67 0.04; Cu(s) 2.57 -2.93 0.03; Cu(s) 2.60 1.56 0.01; Cu(s) 1.30 3.76 0.04"}, "run_times": ["a search for a fragment's poses with the learned potential PET-MAD (71 atoms): 608 s on 16 vCPUs (Intel Xeon).", "relaxations with a learned potential, and not DFT (71 atoms): 17 s on one shared H100.", "rev-vdW-DF2 relaxation of a slab, 5 runs (64 to 71 atoms): 33 to 491 s each on 16 vCPUs (AMD EPYC, Intel Xeon).", "rev-vdW-DF2 single point on a slab, with a search for lower electronic states, 3 runs (64 to 71 atoms): 22 to 426 s each on 16 vCPUs (AMD EPYC).", "r²SCAN+rVV10 single point on a slab, with a search for lower electronic states, 2 runs (64 to 71 atoms): 210 to 490 s each on 16 vCPUs (AMD EPYC, Intel Xeon).", "optB88-vdW single point on a slab, with a search for lower electronic states, 2 runs (64 to 71 atoms): 73 to 116 s each on 16 vCPUs (AMD EPYC, Intel Xeon).", "RPBE single point on a slab, with a search for lower electronic states, 2 runs (64 to 71 atoms): 50 to 124 s each on 16 vCPUs (AMD EPYC, Intel Xeon).", "rev-vdW-DF2 force constants of an adsorbate by finite differences in the DFT code, 2 runs (71 atoms): 195 to 1,187 s each on 16 vCPUs (AMD EPYC, Intel Xeon)."]}